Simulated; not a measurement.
{"conductor": "Ta (bcc)", "boundary": "Σ37 (743)[-111] symmetric tilt boundary", "disorientation_deg": 50.6, "series": ["The resistance of grain boundaries in Ta (bcc): symmetric tilt about [-111]", "The resistance of the Σ37 (743)[-111] symmetric tilt boundary in cubic conductors"], "method": "Landauer transmission at zero bias between two semi-infinite perfect crystals, from plane-wave PAW DFT in our DFT code, in r²SCAN, PBEsol, LAK (the meta-GGA of Lebeda, Aschebrock and Kümmel) and PBEsol+SOC (with spin–orbit coupling), all on one structure. The junction's potential comes from a slab of 145 atoms, with about 15 Å or more of each crystal, k-points that span 38 Å or more, a Gaussian smearing of 0.1 eV and no search for lower electronic states. Each crystal's potential comes from a bulk run of its own. The plane waves fade out smoothly around 330 eV in r²SCAN, 300 eV in PBEsol, 570 eV in LAK and 300 eV in PBEsol+SOC. The conductance per area, G, is averaged over the electrons' energies at 300 K, with the atoms at rest, and is summed over 327 inequivalent k-points in r²SCAN, which the program refined. With G₁ and G₂ the perfect crystals' ballistic conductances, the specific resistance is 1/G − (1/G₁ + 1/G₂)/2, a formula that takes the arriving electrons' directions to be randomised. 1 fΩ m² is 10⁻¹⁵ Ω m². In r²SCAN, PBEsol, LAK and PBEsol+SOC we left out the program's second self-consistent run, at 300 K and on refined k-points.", "structure_found_by": "The clean boundary is flat, ordered and at 0 K. 1,465 trials on interatomic potentials, ranked by the learned potential PET-MAD, proposed its forms. r²SCAN relaxed the best in a periodic bicrystal, whose boundaries are about 13 Å apart, and this is the lowest that ended soundly, or the simplest that ties with it. It was then set between two perfect crystals at r²SCAN's lattice, which were held at the offset of that bicrystal's grains, and r²SCAN relaxed the 26 Å between them again, in a slab with about 7 Å or more of each.", "tests": "On 15 ordered grain boundaries in 11 conductors, 25 Å of each crystal in the slab changed the resistance by at most 0.5%. Relaxing a region about 10 Å thicker around each of those boundaries changed its resistance by at most 2%. As a second code, SIESTA with TBtrans repeated 200 of our smaller ordered boundaries in PBEsol, on the same structures and by the same formula. Of those, 95 had a guest, and 183 were drawn at random. It gave no result on 2 more. Our DFT code's whole resistance differed from SIESTA's by a median 1.3%, and by at most 20%.", "lab_check": "This method missed its lab check. As a share of what measured polycrystals show for each boundary crossed, which is itself uncertain by up to twofold, the median resistance of clean coincidence boundaries was about 90% in Al, 20% in Cu and 20% in Ni. Against less certain measurements it was about 50% in Au and 80% in Mo. Aluminium's coherent twin resisted 9 times as much as in its one measurement, in each of two programs. Earlier studies by this method missed too, as real boundaries in bulk metals resisted more than the calculated ones.", "doubts": ["Some of these results are doubtful; see the notes after them."], "results": {"r²SCAN": {"specific_resistance_fOhm_m2": 0.574, "conductance_per_fOhm_m2": 0.867, "perfect_crystal's_ballistic_conductance_per_fOhm_m2": 1.73, "percent_of_channels_reflected": 49.7, "program's_estimate_of_the_k_sum's_error_in_the_conductance_percent": 0.9}, "PBEsol": {"specific_resistance_fOhm_m2": 0.546, "conductance_per_fOhm_m2": 0.9012, "perfect_crystal's_ballistic_conductance_per_fOhm_m2": 1.77, "percent_of_channels_reflected": 49.2, "program's_estimate_of_the_k_sum's_error_in_the_conductance_percent": 0.9}, "LAK": {"specific_resistance_fOhm_m2": 0.609, "conductance_per_fOhm_m2": 0.8216, "perfect_crystal's_ballistic_conductance_per_fOhm_m2": 1.64, "percent_of_channels_reflected": 50.0, "program's_estimate_of_the_k_sum's_error_in_the_conductance_percent": 0.8}, "PBEsol+SOC": {"specific_resistance_fOhm_m2": 0.557, "conductance_per_fOhm_m2": 0.8901, "perfect_crystal's_ballistic_conductance_per_fOhm_m2": 1.76, "percent_of_channels_reflected": 49.5, "program's_estimate_of_the_k_sum's_error_in_the_conductance_percent": 0.9}}, "range_across_methods_as_percent_of_their_mean": 11.0, "resistivity_that_one_such_boundary_across_a_line_every_10_nm_would_add_uOhm_cm": {"r²SCAN": 5.74, "PBEsol": 5.46, "LAK": 6.09, "PBEsol+SOC": 5.57}, "copper_calculated_likewise": {"boundary": "Σ5 (210)[001] symmetric tilt boundary", "specific_resistance_fOhm_m2": {"r²SCAN": 0.142, "PBEsol": 0.14, "LAK": 0.146}, "this_boundary's_over_that": {"r²SCAN": 4.0, "PBEsol": 3.9, "LAK": 4.2}}, "the_boundary": {"about": "In r²SCAN, for the clean boundary in the periodic bicrystal. A bond joins atoms within 3.99 Å. An atom is disturbed if its neighbours lie, as a root mean square, over a tenth of the shortest bond from their places in either grain. The grains are distorted even in their middles, so the bicrystal's two boundaries interact. ", "lattice_constants_A": [3.305, 3.305, 3.305], "energy_J_m2": 0.862, "excess_volume_A3_per_A2": 0.05, "repeat's_area_A2": 47.0, "the_boundary's_plane_is": "no mirror or glide plane", "disturbed_atoms_per_nm2": 36.2, "net_bonds_missing_per_nm2": 0.0, "shortest_distances_A": {"bicrystal": {"Ta–Ta": 2.73}, "bulk": {"Ta–Ta": 2.86}}}, "its_electrons": {"method": "r²SCAN", "percent_reflected_at_0.15_eV_below_the_Fermi_level_at_it_and_0.15_eV_above": [50, 50, 51], "least_and_most_Bader_charge_e": {"between_the_crystals": {"Ta": [-0.15, 0.1]}, "in_the_lower_crystal": {"Ta": 0.0}}}, "structure": {"repeat_in_the_plane_A": [[2.8621, 0.0, 0.0], [-0.954, 16.4136, 0.0]], "lower_crystal": {"fills_the_heights_below_A": 0.535, "vectors_A": [[2.8621, 0.0, 0.0], [-0.954, 16.4136, 0.0], [0.0, -4.6579, 0.3842]], "atoms_A": [["Ta", -0.731, 12.989, 6.49]]}, "atoms_between_A": [["Ta", 1.164, 0.769, 0.726], ["Ta", 0.229, 12.548, 1.122], ["Ta", 0.215, 7.91, 1.487], ["Ta", 0.202, 3.216, 1.863], ["Ta", -0.719, 14.957, 2.301], ["Ta", 2.147, 10.355, 2.677], ["Ta", 2.107, 5.687, 2.996], ["Ta", 2.095, 0.955, 3.411], ["Ta", 1.196, 12.771, 3.864], ["Ta", 1.162, 8.154, 4.165], ["Ta", 1.121, 3.427, 4.489], ["Ta", 0.233, 15.145, 5.039], ["Ta", 0.246, 10.594, 5.403], ["Ta", 0.192, 5.925, 5.63], ["Ta", 0.16, 1.152, 6.051], ["Ta", -0.697, 12.999, 6.653], ["Ta", 2.129, 8.388, 6.855], ["Ta", 2.069, 3.665, 7.078], ["Ta", 1.213, 15.338, 7.835], ["Ta", 1.203, 10.805, 8.143], ["Ta", 1.149, 6.148, 8.259], ["Ta", 1.055, 1.371, 8.616], ["Ta", 0.265, 13.184, 9.461], ["Ta", 0.228, 8.574, 9.553], ["Ta", 0.18, 3.898, 9.658], ["Ta", -0.605, 15.522, 10.771], ["Ta", 2.11, 6.317, 10.919], ["Ta", 2.152, 10.942, 10.9], ["Ta", 1.995, 1.585, 11.083], ["Ta", 1.165, 4.059, 12.222], ["Ta", 1.169, 8.638, 12.228], ["Ta", 1.228, 13.242, 12.22], ["Ta", 0.473, 1.655, 13.461], ["Ta", 0.303, 6.324, 13.626], ["Ta", 0.343, 10.943, 13.661], ["Ta", 0.677, 15.555, 13.799], ["Ta", 1.783, 3.925, 14.891], ["Ta", 1.772, 8.569, 14.989], ["Ta", 1.778, 13.183, 15.085], ["Ta", 2.52, 1.326, 15.933], ["Ta", -0.257, 6.138, 16.345], ["Ta", -0.234, 10.79, 16.457], ["Ta", -0.2, 15.315, 16.732], ["Ta", 0.66, 3.633, 17.462], ["Ta", 0.71, 8.37, 17.706], ["Ta", 0.744, 12.973, 17.907], ["Ta", 1.621, 1.129, 18.492], ["Ta", 1.648, 5.894, 18.934], ["Ta", 1.699, 10.564, 19.164], ["Ta", 1.697, 15.119, 19.51], ["Ta", 2.593, 3.407, 20.057], ["Ta", -0.232, 8.133, 20.395], ["Ta", -0.196, 12.755, 20.69], ["Ta", 0.704, 0.94, 21.139], ["Ta", 0.7, 5.667, 21.576], ["Ta", 0.738, 10.336, 21.89], ["Ta", 0.736, 14.933, 22.259], ["Ta", 1.649, 3.19, 22.698], ["Ta", 1.671, 7.893, 23.069], ["Ta", 1.695, 12.529, 23.423], ["Ta", 2.626, 0.746, 23.817], ["Ta", -0.241, 5.431, 24.223], ["Ta", -0.216, 10.1, 24.587], ["Ta", -0.214, 14.735, 24.966], ["Ta", 0.71, 2.978, 25.371], ["Ta", 0.715, 7.653, 25.756], ["Ta", 0.73, 12.301, 26.134]], "upper_crystal": {"fills_the_heights_above_A": 26.323, "vectors_A": [[-2.8621, 0.0, 0.0], [0.954, -16.4136, 0.0], [0.0, 4.6579, 0.3842]], "atoms_A": [["Ta", 2.639, 3.425, 19.984]]}}, "notes_on_the_results": {"doubts": ["Its disturbed atoms lie in separate layers, or spread over more than 9 Å, so it may include a fault beside the named boundary, and its values are those of the whole.", "The bicrystal in which it was searched was distorted even in its grains' middles, so thicker grains may have another form.", "An atom moved by 0.2 Å in the last relaxation, so this form differs from the bicrystal's."]}, "run_times": ["r²SCAN relaxation between two leads, in our DFT code (103 atoms): 31 s on one H100.", "r²SCAN transmission in our DFT code (145 atoms): 147 s on one H100.", "PBEsol transmission in our DFT code (145 atoms): 186 s on one H100.", "LAK transmission in our DFT code (145 atoms): 183 s on one H100.", "PBEsol+SOC transmission in our DFT code (145 atoms): 1,036 s on one H100."]}